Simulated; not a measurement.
{"formula": "Ta3CoN", "space_group": "P-1", "property": "magnetic ground state among collinear orders", "method": {"name": "r²SCAN", "program": "dft", "known_error": "On metals of V to Ni other than oxides and halides in our tests, it told rightly whether a magnet has a net moment or is an antiferromagnet in 82 of 96, made strong magnets' net moments 14% too large on average, and gave moments to 13 of 22 that have no magnetic order. Its competing phases and elements may have used any of our builds. Put on one zero, their energies agreed within 0.13 meV per atom in nine of ten, but about one magnetic run in fifty ended in another state."}, "notes": ["The moments are spins alone, and a site's is that within a sphere whose radius is about 0.4 of its atom's shortest bond.", "A label such as Co1 counts that element's sites, in the structure's order.", "The values with spin–orbit coupling rest on a further run, with no atom moved and the spins started along c. All the others leave it out.", "Plain r²SCAN's moments in the antiferromagnetic metals that we tested were about right where the measured ones are large, but 1 to 2 μB too high where those are about 2 μB or less. Plain r²SCAN also gives moments, small or large, to many metals that have no magnetic order."], "caution": "Some of these results are doubtful; see the notes after them.", "structure": {"cell": {"a": 5.463, "b": 6.321, "c": 8.795, "alpha": 69.26, "beta": 84.24, "gamma": 73.27}, "sites": [["Ta", "2i", 0.103, 0.0992, 0.751], ["Ta", "2i", 0.1449, 0.5882, 0.7493], ["Ta", "2i", 0.2678, 0.1612, 0.0497], ["Ta", "2i", 0.2701, 0.9583, 0.4512], ["Ta", "2i", 0.2806, 0.461, 0.4357], ["Ta", "2i", 0.286, 0.64, 0.0638], ["Co", "2i", 0.4929, 0.7898, 0.7459], ["Co", "2i", 0.4942, 0.2178, 0.7514], ["N", "1a", 0, 0, 0], ["N", "1c", 0, 0.5, 0], ["N", "2i", 0.0003, 0.2586, 0.4972]], "relaxed_in": "r²SCAN", "starting_structure": "a calculated one from the Alexandria database"}, "values": {"magnetic_order": "antiferromagnetic", "kind_of_order_is_decided_in_this_method": true, "net_moment_μB_per_formula_unit": 0.0, "site_moments_μB": {"Co1": [0.48, -0.48], "Co2": [0.58, -0.58]}, "with_spin_orbit": {"sizes_of_spin_moments_μB": {"Co": {"from": 0.46, "to": 0.57}}}, "without_it_on_the_same_k_points": {"sizes_of_spin_moments_μB": {"Co": {"from": 0.48, "to": 0.58}}}, "list_of_orders": [{"order": "the ground state's order (spins opposed in half of the Co–Co pairs at 3.16 Å, 1/4 at 4.41 Å, 1/4 at 5.47 Å and 1/4 at 6.60 Å)", "energy_meV_per_magnetic_atom": -0.9}, {"order": "parallel spins (1.2 μB on Co)", "energy_meV_per_magnetic_atom": 0}, {"order": "spins opposed in none of the Co–Co pairs at 3.16 Å, none at 4.41 Å, all at 5.47 Å and all at 6.60 Å (1.2 μB on Co)", "energy_meV_per_magnetic_atom": 4.8}, {"order": "spins opposed in all of the Co–Co pairs at 3.16 Å, half at 4.41 Å, half at 5.47 Å and all at 6.60 Å (1.1 μB on Co)", "energy_meV_per_magnetic_atom": 15.3}]}, "ground_state": {"method": "r²SCAN", "program": "dft", "energy_above_hull_meV_per_atom": 57}, "notes_on_the_results": {"notes": ["By their coarse meshes of k-points, the list's energies can be several meV off.", "The crystal's relaxation began in space group Cmcm with 10 atoms in the primitive cell, and didn't keep that symmetry.", "Spins are parallel out to 2.72 Å, and opposed in all of the Co1–Co2 pairs at 3.60 Å and in none of the Co1–Co1 pairs at 4.21 Å. The spins form (010) layers 2.4 to 3.3 Å apart, two up and two down.", "This is the lowest state found from 20 collinear starts. The list's distances and energies, per Co, are from rougher runs with fewer k-points, on one structure from earlier in the search, far from the final one. With the two compared states relaxed and with the full k-points, this state lies 5.2 meV per Co below parallel spins. The list leaves out further states, from +21 up."]}}